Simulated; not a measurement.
{"subject": "A step of wet etching: the Ge–Ge bond of Ge(OH)–Ge at a corner of a ten-atom cage cut from germanium and capped with H, as on a (111) face, attacked in water by HO₂⁻, as an oxidant, with 3 further water molecules", "context": "The cluster is a free molecule that stands for one site of germanium, with no lattice to hold it. The etchant is met in the SC-1 clean. Clusters and etchants are crossed systematically, so this needn't be a workable etch, and one step's rate isn't a film's etch rate.", "cluster_smiles": "[OH][Ge:1]12[GeH2][GeH]3[GeH2][GeH]([GeH2][GeH]([GeH2]3)[GeH2:2]1)[GeH2]2", "etchant_smiles": "[O-:3][OH:4]", "numbered_atoms": "1 is the centre, 2 leaves it, and 3 or an atom like it attacks, and parts from 4. Protons on N, O, S and halogens are free to move, so the names are of the starting forms.", "total_charge": -1, "method": {"search": "A learned potential (OrbMol-v2), with a correction for the solvent that we fitted to DFT, searched at random for the complexes, intermediates and saddles, with protons passing directly or by way of the other molecules. It kept only paths on which the named etchant breaks the named bond, though a water may bind the centre too, and which leave the cluster's other bonds whole. So an attack by another of the molecules, on another bond or on a capping group may be faster. Most of that search ran on a quicker network that we taught to copy the potential, which then refined the lowest. All structures are closed shells, so no path by way of radicals, or of the solid's own electrons and holes, was searched.", "structures_and_vibrations": "B3LYP-D4 in PySCF, in a C-PCM continuum of water with SMD's radii (but at least 2 Å for metals), then converged the lowest candidates, followed each saddle downhill to both its ends by relaxations in short steps, and gave the vibrations, by differences of its forces. Its basis is def2-SVP on H to F, and def2-TZVP on heavier atoms without the main groups' f functions, with diffuse functions on N, chalcogens and halogens. Every structure, vibration and energy here is from DFT or beyond. ", "energies": "Final energies are single points by PySCF, in the def2-TZVPD basis with density fitting, in SMD's continuum of water at 25 °C, with SMD18's radii for Br and I and at least 2 Å for each metal. Elements past Kr have def2's scalar-relativistic core potentials, and there is no other relativity, no spin–orbit coupling and no counterpoise correction. The second continuum is C-PCM, with 1.2 times the van der Waals radii (1.32 Å for H, and at least 2.4 Å for metals) and no surface tensions. The values in a vacuum are on the same structures. There most ions with two or more negative charges don't bind their last electrons, which only the basis holds in.", "charges_and_bond_orders": "Charges, Wiberg's bond orders (both in intrinsic atomic orbitals) and frontier levels are ωB97M-V's in SMD. Atoms are numbered by their lines in that point's own structure, and angles are in degrees.", "free_energies": "A free energy adds to each method's energy the zero-point and thermal terms of a rigid rotor and harmonic oscillator, with Grimme's free-rotor entropy for soft modes, at 1 mol/L. Each state is the lowest arrangement that was found for it, with no symmetry number or entropy of conformers, so values are for one bond. Changes of conformer and of hydrogen bonds, the moves of protons away from an intermediate's centre or within the reactants' and products' complexes, and a metal's uptake of water are all taken to be fast.", "barriers_and_rates": "The barrier is the largest rise in free energy along the path, from the separate reactants, their complex, or any intermediate that is reached before that rise's top. B3LYP-D4, with estimated thermal terms, judges which minima off the path are so reached. But where such a minimum seemed deep enough to raise the barrier, and its way in lay within about 30 kJ/mol of that top, ωB97M-V at 25 °C settles it for all methods. Every method's barrier is along the path that is lowest by ωB97M-V, which needn't be its own lowest. Rates are Eyring's, with no tunnelling or recrossing. The continuum is that of pure water at 25 °C at every temperature, which is a rough stand-in for a hot or concentrated bath, and its own entropy is counted in the energy. Bringing molecules together costs a gas's entropy here, so a barrier from the separate reactants probably grows too fast with temperature, by roughly 15 kJ/mol in 100 K, and these rates give no reliable activation energy."}, "known_errors": "These calculations missed their check against measurements, in every method. On 31 measured rates of molecules in water, ωB97M-V's barriers are 13 kJ/mol (17%) off on average, which is over a hundredfold in rate. It orders 49 of 53 clearly different pairs of molecules' rates rightly, but its differences are about as far off as the measured ones are large. Against 19 etch rates of Si, Ge and their compounds, each taken as one site's barrier, it's 27 kJ/mol (30%) off, and orders only 16 of 21 clear pairs rightly, so it doesn't predict selectivities. Its 22 activation energies are 30 kJ/mol (51%) too low on average. No molecule tested an oxidation, fluoride's attack on Si, or any bond of Si or Ge but Si–O, and nothing tested HfO₂, ZrO₂, a low-k film or any III–V compound but AlN. For bonds of Ge, ωB97M-V rightly makes SiGe slower than Si in TMAH, but with a barrier 40 kJ/mol (46%) too high. That of Ge in H₂O₂ is 57 (83%) too high, which wrongly makes it slower than Si there, though it really etches far faster. In our oxidations by peroxides, ωB97M-V is on average 14 kJ/mol (about 12% of the barrier) above CCSD(T) at 100 highest saddles whose O–O is over 1.7 Å, by up to 49, but on average level with it at 292 shorter ones. So a barrier with a long O–O is probably too high, and its choice between two mechanisms with unlike O–O lengths is unreliable. The products' complex is the lowest oxidised form that was found, which may lie further steps beyond the last saddle. In our own tests, three new searches in place of the one, with an earlier and less thorough way of following them up, moved 102 barriers by 4 kJ/mol (6%) on average, 13 of them by over 10, and by at most 26. Converging and vibrating the structures again in a triple-zeta basis on every atom moved 21 smaller cases' barriers by 1.2 kJ/mol (1.4%) on average, and by at most 4. The forces leave out the grid's response. Adding it, on a finer grid, moved 34 structures' free energies by 0.3 kJ/mol on average (0.4% of a typical barrier), and by at most 3.", "separate_reactants": {"about": "The zero of every level is the cluster alone at 1 mol/L, and the etchant together with its waters at 1 mol/L, each in the continuum. The etchant's waters are arranged as in a further search, for forms with fewer hydrogen bonds, whose softer vibrations lower the free energy. ", "cluster": {"centre": "Ge2", "centre's_charge": 0.48, "centre's_neighbours": [{"atoms": "Ge2–Ge10", "group": "GeH₂(Ge), which leaves", "length_ang": 2.448, "bond_order": 0.95, "charge": 0.14}, {"atoms": "Ge2–O1", "group": "OH", "length_ang": 1.857, "bond_order": 0.73, "charge": -0.88, "hydrogen_bonds_accepted": 0, "angle_from_the_leaving_atom": 110}, {"atoms": "Ge2–Ge3", "group": "GeH₂(Ge)", "length_ang": 2.441, "bond_order": 0.97, "charge": 0.16, "angle_from_the_leaving_atom": 111}, {"atoms": "Ge2–Ge11", "group": "GeH₂(Ge)", "length_ang": 2.448, "bond_order": 0.95, "charge": 0.14, "angle_from_the_leaving_atom": 110}], "highest_filled_eV": -8.569, "lowest_empty_eV": 0.676}, "etchant_with_its_waters": {"molecules": "HO₂⁻ + 3 H₂O", "highest_filled_eV": -8.871, "imaginary_modes_counted_as_real_per_cm": ["54i"]}}, "mechanism": "oxidation in several steps", "lowest_path_found": [{"point": "the reactants' complex", "molecules": "Ge₁₀H₁₆O + HO₂⁻ + 3 H₂O", "free_energy_at_25_C_kJ_per_mol": {"ωB97M-V": 25.4, "PBE0-D3(BJ)": 22.3, "r²SCAN-D4": 20.7, "LC-ωPBE-D3(BJ)": 26.7, "ωB97M-V in C-PCM": 35.6}, "energy_without_thermal_terms_by_ωB97M-V_kJ_per_mol": -49.7, "centre": "Ge2", "centre's_charge": 0.46, "centre's_neighbours": [{"atoms": "Ge2–Ge10", "group": "GeH₂(Ge), which leaves", "length_ang": 2.449, "bond_order": 0.94, "charge": 0.13}, {"atoms": "Ge2–O1", "group": "OH", "length_ang": 1.843, "bond_order": 0.74, "charge": -0.86, "hydrogen_bonds_accepted": 1, "angle_from_the_leaving_atom": 109}, {"atoms": "Ge2–Ge3", "group": "GeH₂(Ge)", "length_ang": 2.446, "bond_order": 0.95, "charge": 0.14, "angle_from_the_leaving_atom": 110}, {"atoms": "Ge2–Ge11", "group": "GeH₂(Ge)", "length_ang": 2.441, "bond_order": 0.96, "charge": 0.16, "angle_from_the_leaving_atom": 110}]}, {"point": "saddle 1", "what": "Between the two ends of its descents, Ge2–O12 forms.", "unstable_mode_per_cm": "37i", "that_mode_mostly_changes": ["Ge2–O12"], "free_energy_at_25_C_kJ_per_mol": {"ωB97M-V": 53.8, "PBE0-D3(BJ)": 56.8, "r²SCAN-D4": 45.2, "LC-ωPBE-D3(BJ)": 66.5, "ωB97M-V in C-PCM": 44.6}, "energy_without_thermal_terms_by_ωB97M-V_kJ_per_mol": -21.2, "note": "By ωB97M-V, with the thermal terms, it lies under a neighbouring minimum, and so is no barrier from that side.", "centre": "Ge2", "centre's_charge": 0.57, "centre's_neighbours": [{"atoms": "Ge2–Ge10", "group": "GeH₂(Ge), which leaves", "length_ang": 2.532, "bond_order": 0.84, "charge": 0.02}, {"atoms": "Ge2–O1", "group": "OH", "length_ang": 1.876, "bond_order": 0.68, "charge": -0.83, "hydrogen_bonds_accepted": 1, "angle_from_the_leaving_atom": 95}, {"atoms": "Ge2–Ge3", "group": "GeH₂(Ge)", "length_ang": 2.458, "bond_order": 0.93, "charge": 0.14, "angle_from_the_leaving_atom": 100}, {"atoms": "Ge2–Ge11", "group": "GeH₂(Ge)", "length_ang": 2.453, "bond_order": 0.93, "charge": 0.14, "angle_from_the_leaving_atom": 100}, {"atoms": "Ge2–O12", "group": "O(O)", "length_ang": 2.353, "bond_order": 0.21, "charge": -0.53, "hydrogen_bonds_accepted": 2, "angle_from_the_leaving_atom": 172}]}, {"point": "intermediate 1", "what": "an adduct", "molecules": "Ge₁₀H₁₇O₃⁻ + 3 H₂O", "free_energy_at_25_C_kJ_per_mol": {"ωB97M-V": 65.9, "PBE0-D3(BJ)": 64.7, "r²SCAN-D4": 51.5, "LC-ωPBE-D3(BJ)": 80.5, "ωB97M-V in C-PCM": 52.5}, "energy_without_thermal_terms_by_ωB97M-V_kJ_per_mol": -9.9, "centre": "Ge2", "centre's_charge": 0.57, "centre's_neighbours": [{"atoms": "Ge2–Ge10", "group": "GeH₂(Ge), which leaves", "length_ang": 2.564, "bond_order": 0.78, "charge": 0.03}, {"atoms": "Ge2–O1", "group": "OH", "length_ang": 2.106, "bond_order": 0.38, "charge": -0.87, "hydrogen_bonds_accepted": 2, "angle_from_the_leaving_atom": 159}, {"atoms": "Ge2–Ge3", "group": "GeH₂(Ge)", "length_ang": 2.455, "bond_order": 0.94, "charge": 0.14, "angle_from_the_leaving_atom": 100}, {"atoms": "Ge2–Ge11", "group": "GeH₂(Ge)", "length_ang": 2.464, "bond_order": 0.92, "charge": 0.13, "angle_from_the_leaving_atom": 99}, {"atoms": "Ge2–O13", "group": "O(O)", "length_ang": 1.951, "bond_order": 0.57, "charge": -0.5, "hydrogen_bonds_accepted": 1, "angle_from_the_leaving_atom": 78}]}, {"point": "saddle 2", "what": "Between the two ends of its descents, Ge10–O13 forms, Ge2–Ge10 breaks, O12–O13 breaks and H37 moves from O15 to O12.", "unstable_mode_per_cm": "471i", "that_mode_mostly_changes": ["O12–O13", "Ge10–O13"], "free_energy_at_25_C_kJ_per_mol": {"ωB97M-V": 92.9, "PBE0-D3(BJ)": 81.5, "r²SCAN-D4": 45.2, "LC-ωPBE-D3(BJ)": 123.3, "ωB97M-V in C-PCM": 79.0}, "energy_without_thermal_terms_by_ωB97M-V_kJ_per_mol": 20.9, "centre": "Ge2", "centre's_charge": 0.67, "centre's_neighbours": [{"atoms": "Ge2–Ge10", "group": "GeH₂(Ge)(O), which leaves", "length_ang": 2.672, "bond_order": 0.6, "charge": 0.07}, {"atoms": "Ge2–O1", "group": "OH", "length_ang": 1.963, "bond_order": 0.52, "charge": -0.86, "hydrogen_bonds_accepted": 2, "angle_from_the_leaving_atom": 149}, {"atoms": "Ge2–Ge3", "group": "GeH₂(Ge)", "length_ang": 2.454, "bond_order": 0.93, "charge": 0.14, "angle_from_the_leaving_atom": 99}, {"atoms": "Ge2–Ge11", "group": "GeH₂(Ge)", "length_ang": 2.464, "bond_order": 0.91, "charge": 0.12, "angle_from_the_leaving_atom": 98}, {"atoms": "Ge2–O13", "group": "O(Ge)(O)", "length_ang": 1.902, "bond_order": 0.59, "charge": -0.53, "hydrogen_bonds_accepted": 1, "angle_from_the_leaving_atom": 64}], "other_changing_bonds": [{"atoms": "Ge10–O13", "length_ang": 2.498, "bond_order": 0.2}, {"atoms": "O12–O13", "length_ang": 1.672, "bond_order": 0.78}]}, {"point": "the products' complex", "molecules": "Ge₁₀H₁₅O₂⁻ + 4 H₂O", "free_energy_at_25_C_kJ_per_mol": {"ωB97M-V": -328.6, "PBE0-D3(BJ)": -315.7, "r²SCAN-D4": -331.9, "LC-ωPBE-D3(BJ)": -324.6, "ωB97M-V in C-PCM": -329.4}, "energy_without_thermal_terms_by_ωB97M-V_kJ_per_mol": -403.9, "centre": "Ge2", "centre's_charge": 0.92, "centre's_neighbours": [{"atoms": "Ge2–Ge10", "group": "GeH₂(Ge)(O), which leaves", "length_ang": 3.329, "bond_order": 0, "charge": 0.69}, {"atoms": "Ge2–O1", "group": "O", "length_ang": 1.768, "bond_order": 0.92, "charge": -0.97, "hydrogen_bonds_accepted": 3}, {"atoms": "Ge2–Ge3", "group": "GeH₂(Ge)", "length_ang": 2.449, "bond_order": 0.91, "charge": 0.1}, {"atoms": "Ge2–Ge11", "group": "GeH₂(Ge)", "length_ang": 2.462, "bond_order": 0.91, "charge": 0.1}, {"atoms": "Ge2–O13", "group": "O(Ge)", "length_ang": 1.841, "bond_order": 0.68, "charge": -0.92, "hydrogen_bonds_accepted": 1}]}], "barrier": {"at_25_C_kJ_per_mol": {"ωB97M-V": 92.9, "PBE0-D3(BJ)": 81.5, "r²SCAN-D4": 51.5, "LC-ωPBE-D3(BJ)": 123.3, "ωB97M-V in C-PCM": 79.0}, "range_over_the_methods_kJ_per_mol": 71.8, "that_range_as_percent_of_ωB97M-V's_barrier": 77, "by_ωB97M-V_it_runs": "from the separate reactants to saddle 2", "its_parts_by_ωB97M-V_kJ_per_mol": {"energy_in_a_vacuum": -79.5, "the_continuum": 100.4, "zero_point_energy": 7.7, "thermal_enthalpy": -2.4, "minus_T_times_entropy": 66.8}, "the_same_rise_by_the_structures'_B3LYP-D4_kJ_per_mol": 84.7}, "rates": [{"celsius": 25, "barrier_by_ωB97M-V_kJ_per_mol": 92.9, "log10_of_the_rate_per_second_with_1_mol_per_L_of_etchant": {"ωB97M-V": -3.5, "PBE0-D3(BJ)": -1.5, "r²SCAN-D4": 3.8, "LC-ωPBE-D3(BJ)": -8.8, "ωB97M-V in C-PCM": -1.1}, "log10_of_the_dilute_rate_constant_from_the_separate_reactants_by_ωB97M-V_L_per_mol_s": -3.5}, {"celsius": 80, "barrier_by_ωB97M-V_kJ_per_mol": 105.0, "log10_of_the_rate_per_second_with_1_mol_per_L_of_etchant": {"ωB97M-V": -2.7, "PBE0-D3(BJ)": -1.0, "r²SCAN-D4": 3.5, "LC-ωPBE-D3(BJ)": -7.1, "ωB97M-V in C-PCM": -0.6}}], "net_reaction": {"about": "That bond's reaction with the neutral reagent, between separate molecules in the continuum with no explicit water, each at 1 mol/L but for water, which is pure. The path's own products may differ from these, as by taking up water. Against eight measured equilibria, ωB97M-V's net reactions are 28 kJ/mol (109%) too favourable for the four in which HF replaces a borate's OH, and 6 (47%) off on average for the rest.", "smiles": "OO + [OH][Ge]12[GeH2][GeH]3[GeH2][GeH]([GeH2][GeH]([GeH2]3)[GeH2]1)[GeH2]2 >> O + [OH][Ge]12[O][GeH2][GeH]3[GeH2][GeH]([GeH2][GeH]([GeH2]3)[GeH2]1)[GeH2]2", "free_energy_at_25_C_kJ_per_mol": {"ωB97M-V": -353.0, "PBE0-D3(BJ)": -335.7, "r²SCAN-D4": -348.0, "LC-ωPBE-D3(BJ)": -350.0, "ωB97M-V in C-PCM": -346.3}, "energy_without_thermal_terms_by_ωB97M-V_kJ_per_mol": -366.7}, "other_saddles_or_held_points": {"about": "These are the structures' own B3LYP-D4 energies, with no thermal terms, above the reactants' complex. None is on the paths above.", "list": [{"between": ["the reactants' complex", "the products' complex"], "is_a_saddle": true, "energy_kJ_per_mol": 69.1, "changing_bonds_ang": ["Ge–Ge 2.64", "Ge–O 1.95", "Ge–O 2.52", "O–O 1.70"]}, {"between": ["the products' complex", "an intermediate with the bond whole"], "is_a_saddle": true, "energy_kJ_per_mol": 93.5, "changing_bonds_ang": ["Ge–Ge 2.71", "Ge–O 2.58", "O–O 1.57"]}]}, "starts_in_the_search": 7914, "series": ["M(OH)–M′ in a ten-atom cage, as on a (111) face, in which what changes is the elements", "Ge(OH)–Ge at a corner of a ten-atom cage cut from germanium and capped with H, as on a (111) face with each etchant"], "structures_ang": {"the separate cluster": ["O -2.367 -2.558 2.099", "Ge -1.317 -1.378 1.122", "Ge 0.951 -1.684 1.972", "Ge 2.420 -0.168 0.742", "Ge 2.330 -0.697 -1.639", "Ge 0.052 -0.423 -2.472", "Ge -0.673 1.880 -2.111", "Ge -0.597 2.421 0.269", "Ge 1.684 2.134 1.089", "Ge -2.085 0.917 1.492", "Ge -1.434 -1.937 -1.259", "H -3.295 -2.496 1.823", "H 1.393 -3.155 1.782", "H 0.992 -1.381 3.489", "H 3.874 -0.337 1.261", "H 3.290 0.237 -2.418", "H 2.818 -2.147 -1.884", "H 0.004 -0.757 -3.987", "H 0.247 2.848 -2.898", "H -2.108 2.081 -2.660", "H -1.051 3.889 0.486", "H 1.761 2.498 2.593", "H 2.635 3.103 0.343", "H -2.073 1.244 3.006", "H -3.546 1.074 1.003", "H -1.014 -3.411 -1.478", "H -2.891 -1.798 -1.764"], "the reactants' complex": ["O -2.210 0.797 1.083", "Ge -0.824 0.142 0.059", "Ge 0.428 1.975 -0.969", "Ge 2.156 1.006 -2.398", "Ge 1.138 -0.427 -4.090", "Ge -0.102 -2.239 -3.022", "Ge 1.415 -3.551 -1.630", "Ge 2.430 -2.130 0.077", "Ge 3.663 -0.326 -1.012", "Ge 0.670 -1.181 1.479", "Ge -1.863 -1.286 -1.626", "O -1.478 2.656 2.795", "O -0.035 2.592 3.029", "O -1.810 4.534 0.977", "O -2.473 1.080 4.711", "O -2.968 -1.083 2.872", "H -1.891 1.515 1.720", "H -0.529 2.887 -1.777", "H 1.080 2.857 0.122", "H 2.954 2.145 -3.089", "H 0.193 0.402 -4.996", "H 2.238 -1.013 -5.011", "H -0.737 -3.150 -4.107", "H 2.521 -4.183 -2.512", "H 0.650 -4.722 -0.966", "H 3.400 -2.973 0.949", "H 4.344 0.574 0.050", "H 4.795 -0.920 -1.887", "H 1.279 -0.284 2.588", "H -0.120 -2.304 2.198", "H -2.678 -2.404 -0.931", "H -2.856 -0.463 -2.483", "H 0.208 1.703 2.717", "H -1.665 3.811 1.664", "H -1.614 4.112 0.128", "H -2.668 0.268 4.201", "H -2.106 1.705 4.020", "H -2.222 -1.701 2.895", "H -2.714 -0.423 2.171"], "saddle 1": ["O -2.985 0.355 0.619", "Ge -1.196 0.025 0.161", "Ge 0.354 1.932 0.190", "Ge 2.425 1.327 -0.962", "Ge 3.285 -0.800 -0.130", "Ge 1.721 -2.613 -0.597", "Ge 1.307 -2.715 -3.000", "Ge 0.323 -0.597 -3.705", "Ge 1.998 1.140 -3.357", "Ge -1.642 -0.114 -2.328", "Ge -0.389 -2.253 0.586", "O -1.007 0.369 2.481", "O -1.816 -0.485 3.350", "O 1.427 -0.066 3.422", "O -4.043 1.286 2.923", "O -1.676 2.738 3.422", "H -3.548 0.320 -0.169", "H -0.324 3.094 -0.583", "H 0.690 2.476 1.596", "H 3.480 2.436 -0.698", "H 4.655 -1.103 -0.788", "H 3.553 -0.709 1.396", "H 2.342 -3.953 -0.113", "H 0.359 -3.898 -3.320", "H 2.631 -2.988 -3.758", "H -0.047 -0.671 -5.213", "H 3.311 0.802 -4.109", "H 1.506 2.502 -3.910", "H -2.706 -1.203 -2.669", "H -2.263 1.204 -2.886", "H -0.210 -2.585 2.084", "H -1.437 -3.254 0.030", "H -2.679 -0.017 3.352", "H 0.516 0.090 3.026", "H 1.986 -0.319 2.673", "H -3.385 1.977 3.153", "H -3.749 0.993 2.024", "H -1.339 1.868 3.035", "H -1.428 3.410 2.770"], "intermediate 1": ["O -2.609 0.699 1.229", "Ge -0.629 0.619 0.514", "Ge -1.329 0.838 -1.829", "Ge -0.217 -0.814 -3.245", "Ge -0.477 -3.035 -2.266", "Ge 0.667 -3.164 -0.113", "Ge 3.017 -2.577 -0.396", "Ge 3.131 -0.274 -1.187", "Ge 2.151 -0.256 -3.422", "Ge 1.859 1.204 0.303", "Ge -0.397 -1.637 1.476", "O -1.774 2.928 1.899", "O -0.508 2.247 1.584", "O 0.016 1.251 4.082", "O -1.876 4.502 -0.364", "O -2.630 0.150 3.911", "H -3.244 0.566 0.510", "H -0.973 2.265 -2.324", "H -2.870 0.705 -1.950", "H -0.881 -0.788 -4.649", "H 0.094 -4.101 -3.236", "H -1.982 -3.362 -2.091", "H 0.543 -4.614 0.433", "H 3.692 -3.547 -1.399", "H 3.763 -2.744 0.953", "H 4.623 0.156 -1.291", "H 2.306 1.135 -4.091", "H 2.862 -1.273 -4.351", "H 2.628 1.181 1.662", "H 2.114 2.645 -0.240", "H -1.750 -2.246 1.923", "H 0.489 -1.552 2.748", "H -2.404 2.154 1.688", "H -0.094 1.647 3.181", "H 0.559 0.462 3.927", "H -1.539 3.908 -1.053", "H -1.866 3.952 0.456", "H -2.731 0.268 2.935", "H -1.733 0.505 4.083"], "saddle 2": ["O -2.639 0.771 1.226", "Ge -0.840 0.533 0.476", "Ge -1.402 0.755 -1.902", "Ge -0.211 -0.858 -3.292", "Ge -0.453 -3.090 -2.334", "Ge 0.630 -3.215 -0.150", "Ge 2.965 -2.540 -0.330", "Ge 3.024 -0.224 -1.093", "Ge 2.143 -0.223 -3.369", "Ge 1.723 1.281 0.371", "Ge -0.486 -1.714 1.423", "O -1.636 3.066 2.010", "O -0.390 2.139 1.391", "O 0.156 1.247 3.953", "O -1.747 4.490 -0.321", "O -2.509 0.221 3.930", "H -3.317 0.399 0.643", "H -1.051 2.200 -2.348", "H -2.935 0.602 -2.076", "H -0.827 -0.836 -4.718", "H 0.169 -4.138 -3.292", "H -1.955 -3.447 -2.204", "H 0.527 -4.670 0.384", "H 3.722 -3.464 -1.317", "H 3.659 -2.696 1.047", "H 4.510 0.243 -1.145", "H 2.279 1.176 -4.024", "H 2.928 -1.212 -4.267", "H 2.505 1.271 1.720", "H 2.008 2.694 -0.227", "H -1.840 -2.330 1.861", "H 0.380 -1.593 2.704", "H -2.333 2.388 1.836", "H 0.036 1.603 3.038", "H 0.696 0.453 3.826", "H -1.523 3.825 -0.990", "H -1.715 3.992 0.537", "H -2.653 0.353 2.962", "H -1.594 0.550 4.059"], "the products' complex": ["O -2.245 0.573 1.770", "Ge -1.046 0.114 0.555", "Ge -1.577 0.966 -1.679", "Ge 0.166 0.234 -3.222", "Ge 0.105 -2.204 -3.319", "Ge 0.785 -3.150 -1.175", "Ge 3.122 -2.556 -0.816", "Ge 3.300 -0.136 -0.588", "Ge 2.369 1.028 -2.524", "Ge 2.132 0.579 1.431", "Ge -0.599 -2.305 0.652", "O -0.309 3.619 1.721", "O 0.455 1.098 0.969", "O -3.373 -1.421 3.058", "O -1.128 1.674 3.935", "O -3.041 3.017 1.275", "H 0.031 2.738 1.430", "H -1.676 2.512 -1.646", "H -2.948 0.431 -2.161", "H -0.113 0.809 -4.638", "H 1.053 -2.726 -4.428", "H -1.323 -2.673 -3.694", "H 0.645 -4.696 -1.224", "H 3.982 -3.046 -2.008", "H 3.679 -3.240 0.457", "H 4.791 0.269 -0.439", "H 2.301 2.546 -2.221", "H 3.356 0.863 -3.708", "H 1.992 -0.534 2.497", "H 2.731 1.848 2.079", "H -1.988 -2.993 0.591", "H 0.021 -2.694 2.016", "H -1.275 3.547 1.552", "H -3.200 -2.205 2.515", "H -2.937 -0.666 2.548", "H -0.722 2.455 3.522", "H -1.542 1.211 3.148", "H -3.190 3.061 0.319", "H -2.783 2.051 1.450"]}, "run_times": ["search by a learned potential (OrbMol-v2) plus a model of solvation (39 atoms): 1,087 s on 32 vCPUs (AMD EPYC).", "convergence of saddles, with the descents to their ends, by B3LYP-D4 in C-PCM water, in PySCF, 5 runs (39 atoms): 4,262 to 28,633 s each on 32 vCPUs (AMD EPYC).", "relaxation of the lowest candidates by B3LYP-D4 in C-PCM water, in PySCF, 5 runs (28 to 39 atoms): 312 to 13,745 s each on 32 vCPUs (AMD EPYC, Intel Xeon).", "vibrations by B3LYP-D4 in C-PCM water, in PySCF, 24 runs (27 to 39 atoms): 1,517 to 4,656 s each on 32 vCPUs (AMD EPYC, Intel Xeon).", "def2-TZVPD single points in PySCF, in four functionals in SMD water, and in ωB97M-V also in C-PCM and a vacuum, 8 runs (39 atoms): 1,450 to 3,021 s each on 32 vCPUs (AMD EPYC, Intel Xeon).", "search by a learned potential (OrbMol-v2) plus a model of solvation, 4 runs (12 to 28 atoms): 43 to 374 s each on 16 vCPUs (AMD EPYC).", "relaxation of the lowest candidates by B3LYP-D4 in C-PCM water, in PySCF (27 atoms): 428 s on 16 vCPUs (AMD EPYC).", "relaxation of the lowest candidates by B3LYP-D4 in C-PCM water, in PySCF, 4 runs (3 to 12 atoms): 17 to 139 s each on 4 vCPUs (AMD EPYC).", "vibrations by B3LYP-D4 in C-PCM water, in PySCF, 4 runs (3 to 12 atoms): 7 to 170 s each on 4 vCPUs (AMD EPYC).", "search by a learned potential (OrbMol-v2) plus a model of solvation, with no result as it stopped with an error: 42 s on 16 vCPUs (Intel Xeon).", "def2-TZVPD single points in PySCF, in four functionals in SMD water, and in ωB97M-V also in C-PCM and a vacuum, 4 runs (3 to 12 atoms): 18 to 158 s each on 4 vCPUs (AMD EPYC, Intel Xeon).", "search by a learned potential (OrbMol-v2) plus a model of solvation, 2 runs (3 to 4 atoms): 10 to 60 s each on 4 vCPUs (AMD EPYC).", "def2-TZVPD single points in PySCF, in four functionals in SMD water, and in ωB97M-V also in C-PCM and a vacuum, 2 runs (27 to 28 atoms): 789 to 916 s each on 16 vCPUs (AMD EPYC)."]}